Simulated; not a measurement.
{"film": "amorphous Ga₂O₃", "defect": "an oxygen vacancy", "method": "Plane-wave PAW DFT in VASP 6.6.1, with the potentials In_d, Ga_d_GW, Zn, O and H, at 450 eV, in a periodic amorphous cell of about 72 metal atoms, made self-consistent at the one k-point (¼, ¼, ¼). Each run begins with a rough one in PBEsol, which in a charged cell gives a BRMIX warning, as it starts from neutral atoms. Every run is a single point at a structure that r²SCAN relaxed in our DFT code, in a cell that a learned potential had quenched. A defect's structure is a minimum from a search about one site. It needn't be the lowest there, nor its charge the stable one. The cell has one defect for about 100 O, and a uniform background cancels any charge. Its O are matched to the perfect film's by the least movement, which also names any vacant site, and a distance from the defect is from the nearest of that site and its H. r²SCAN and LAK are meta-GGAs, and HSE06 is a screened hybrid. A shift is a core electron's binding energy, as XPS sees it, less its element's mean in the perfect cell. An initial-state shift has no hole, and is that of the depth of r²SCAN's 1s level, for the metals too. A shift with the hole comes from the cost in total energy of taking an electron from one atom's O 1s, In 3d, Ga 2p or Zn 2p shell and out of the cell, while the valence electrons relax, without spin, and the atoms and the other core electrons are held. That cost less the 1s level's depth is set against its mean over eight O, or two atoms of that metal, drawn at random from the perfect cell, and the difference is added to the initial-state shift. A defect's cell is aligned with the perfect one on the levels of the half of the atoms that lie furthest from the defect. The atoms described are any hydroxyl's O, the nearest metal to any H on metal and, where electrons are trapped, the nearby metal or pair of metals whose spheres gain most s electrons in r²SCAN. Beside an H, those must also match the metals that hold the electrons in our DFT code. If that leaves no O or no metal, the most changed one is added, which is that within 4 Å whose 1s level the defect moves most, up or down. In, Ga and Zn count as bonded to O within 2.65, 2.35 and 2.5 Å, and to H within 2.45, 2.2 and 2.25, and H to O within 1.3.", "film's_making": "The film is modelled by 8 cubic, periodic and stoichiometric cells of 180 atoms, with no surface and no hydrogen of their own. A learned potential cooled each from a melt, at 10 K/ps from 1,900 to 700 K, at no pressure. r²SCAN relaxed the cells to zero pressure, though a cube keeps a shear stress of about 1 GPa, and aged them: it put a vacancy (neutral, and +2) or a proton at each O, or a hydride beside each metal atom, relaxed, undid that and relaxed again, and kept any form that was over 0.04 eV lower with no O–O or metal–metal bond. A wider search can still find lower ones. A sputtered or ALD film isn't made so, and its structure may differ.", "known_errors": "An initial-state shift can have the wrong sign beside a defect: in our first 450 or so defects, r²SCAN's hole added 0.4 to 1.0 eV at a hydroxyl, and took 0.3 to 1.0 eV from a metal with trapped electrons, 0.2 ± 0.1 from a hydride's metal and 0.1 ± 0.2 from an O beside a vacancy. Beside a charged defect that was alone, with no free carriers, the shifts would be roughly 0.2 eV higher for each positive charge and lower for each negative one, which can be 100% of them, and that isn't added. The few drawn atoms leave the zero of the shifts with a hole unsure by about 0.04 eV, or 8% of a shift of 0.5 eV. In five defects' cells, a cutoff of 600 eV or four k-points moved r²SCAN's shifts by at most 0.01 eV, or 2% of their mean size. Between gases, such shifts were within about 5% of those of PySCF with all electrons, though each metal had only two or three gases. No larger cell was tried, and no second code has repeated a film.", "lab_check": "Against hydroxyls' measured O 1s shifts in eight crystalline hydroxides and oxyhydroxides, r²SCAN's were 14% (0.16 eV) off on average, mostly too small, which passes our bar of 25%. LAK's and HSE06's were 12% off. In amorphous InGaZnO₄, ZnGa₂O₄ and ZnAl₂O₄, seven separations of O 1s from a metal's line, less the same in that metal's own oxide, were 92% (0.23 eV) off in r²SCAN, which misses that bar, though the sources themselves scatter by 0.1 to 0.3 eV. The shifts of metal–metal bonds in GaSe and InSe had the right sign and were 33% too small, but are too few for a test. No shift at a vacancy or a hydride was checked.", "series": "XPS shifts: oxygen vacancies in amorphous Ga₂O₃", "cell": {"name": "cell 4, site 179", "atoms_with_no_defect": "Ga72 O108", "side_Å": 12.82, "film's_density_g/cm³": 5.26}, "charge": "+2", "metals_about_the_vacant_site_in_the_perfect_film": "Ga3", "atoms_within_4_Å_of_the_defect_or_described_below,_by_their_numbers_in_this_cell,_xyz_in_Å": "the vacant site: 0.00 0.00 0.00; O 164: 2.16 -0.85 -0.11; Ga 66: -2.28 -0.37 0.74; Ga 8: 1.88 0.05 1.58; O 127: -1.11 -1.73 1.48; Ga 47: 1.79 -0.38 -1.85; O 167: 1.19 1.41 -1.95; O 174: 1.85 1.91 1.09; O 122: 0.48 0.15 2.97; O 120: -2.75 -1.37 -0.67; O 75: 1.74 -1.79 2.06; O 103: 0.91 -1.84 -2.62; O 166: -1.77 1.39 -2.50; O 123: -3.20 1.29 -0.09; O 171: -2.55 0.69 2.23; Ga 22: 1.89 2.76 -0.91; Ga 69: 0.00 -1.64 3.11; Ga 34: 2.20 -2.85 0.53; O 89: -1.66 3.26 0.40; O 72: 0.70 -3.63 -0.28; Ga 6: -2.26 2.77 -1.35; Ga 48: -0.17 2.26 -3.28", "about_this_form": ["The film doesn't go back once this defect is undone, so its changes include a lasting rearrangement."], "atoms": [{"line": "O 1s of atom 123", "is": "the most changed O within 4 Å", "neighbours_(and_how_many_O_each_metal_has)": "Ga at 1.89 Å (5 O), Ga at 2.05 Å (5 O), Ga at 2.07 Å (4 O), Ga at 2.16 Å (5 O)", "from_the_defect_Å": 3.45, "in_the_perfect_film": "Ga at 1.82 Å (4 O), Ga at 1.98 Å (5 O), Ga at 2.00 Å (5 O)", "moved_from_there_Å": 0.27, "initial-state_shift_in_r²SCAN_eV": 0.19, "of_which_the_change_from_the_perfect_film_eV": 0.71, "shift_with_the_hole_eV": {"r²SCAN": 0.0, "LAK": -0.02, "HSE06": 0.01}}, {"line": "Ga 2p of atom 66", "is": "the most changed metal within 4 Å", "neighbours": "O at 1.79, 1.85, 1.94 and 2.07 Å; nearest metal Ga at 3.01 Å", "from_the_defect_Å": 2.43, "in_the_perfect_film": "O at 1.84, 1.84, 1.89 and 1.90 Å; nearest metal Ga at 3.17 Å", "moved_from_there_Å": 0.69, "initial-state_shift_in_r²SCAN_eV": 1.18, "of_which_the_change_from_the_perfect_film_eV": 0.79, "shift_with_the_hole_eV": {"r²SCAN": 1.15, "LAK": 1.12, "HSE06": 1.25}}], "other_atoms_within_4_Å": {"columns": "the atom (and its neighbours), its distance from the defect in Å, its initial-state shift in r²SCAN, and the change in that from the perfect film, in eV", "rows": ["O 164 (Ga3) 2.33 -0.03 0.10", "Ga 8 (5 O) 2.46 0.19 -0.01", "O 127 (Ga3) 2.53 0.48 0.39", "Ga 47 (4 O) 2.60 0.24 -0.01", "O 167 (Ga3) 2.68 0.20 0.17", "O 174 (Ga4, was Ga3) 2.87 0.13 0.22", "O 122 (Ga3) 3.01 0.05 0.02", "O 120 (Ga3) 3.15 0.26 -0.25", "O 75 (Ga4) 3.24 -0.05 -0.14", "O 103 (Ga3) 3.33 0.03 0.01", "O 166 (Ga3) 3.37 -0.36 -0.01", "O 171 (Ga3) 3.45 1.01 0.17", "Ga 22 (5 O, was 4 O) 3.47 0.12 0.21", "Ga 69 (5 O) 3.51 0.04 0.15", "Ga 34 (5 O, was 4 O) 3.63 0.19 0.00", "O 89 (Ga3) 3.68 0.12 0.32", "O 72 (Ga3) 3.71 0.09 -0.10", "Ga 6 (5 O) 3.82 -0.01 0.27", "Ga 48 (6 O) 3.98 -0.39 0.11"]}, "initial-state_shifts_in_r²SCAN_of_the_cell's_107_O": {"mean_change_from_the_perfect_film_of_the_13_within_4_Å_eV": 0.13, "greatest_eV": {"here": 1.01, "at_the_same_sites_in_the_perfect_film": 0.87}, "number_over_+0.8_eV": {"here": 2, "at_the_same_sites_in_the_perfect_film": 2}}, "rough_addition_to_the_shifts_beside_the_defect_if_it_were_alone,_with_no_background_or_free_carriers,_as_a_point_charge_in_the_film's_calculated_static_permittivity_eV": 0.47, "mean_seconds_for_one_hole_on_16_vCPUs,_with_the_last_two_starting_from_r²SCAN's_orbitals": {"the start in PBEsol": 250, "r²SCAN": 294, "LAK": 310, "HSE06": 2530}, "run_times": ["r²SCAN ground state, with core levels and field gradients, in VASP, 2 runs (179 to 180 atoms): 483 to 521 s each on 16 vCPUs (Intel Xeon).", "single points with a core hole in r²SCAN, then LAK, then HSE06, in VASP, 2 runs (179 atoms): 2,911 to 3,861 s each on 16 vCPUs (AMD EPYC).", "LAK ground state, with core levels and field gradients, in VASP (179 atoms): 950 s on 16 vCPUs (Intel Xeon).", "HSE06 ground state, with core levels and field gradients, in VASP (179 atoms): 2,936 s on 16 vCPUs (AMD EPYC)."]}